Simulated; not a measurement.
{"formula": "LaCu2GaAl", "space_group": "P4/nmm", "property": "plasma frequency and Fermi velocity", "method": {"name": "r²SCAN", "program": "The DFT code and BoltzTraP2 26.3.1", "known_error": "In our tests on 28 metals, its plasma frequencies missed the measured ones by 13% in the median and were mostly too high, most of all in the magnets Fe and FeSn, at 1.7 and 2.6 times the measured."}, "notes": ["BoltzTraP2 interpolated the bands from 1771 irreducible k-points. The sums over the Fermi surface are at 300 K, without spin–orbit coupling. The plasma frequency is Drude's, unscreened. All electrons are taken to have one mean free path λ, which isn't calculated. Correlations that make electrons heavier are left out."], "values": {"plasma_frequency_eV": 4.76, "rms_fermi_velocity_1e5_m_per_s": 4.88, "resistivity_times_mean_free_path_1e-16_ohm_m2": 11.5, "lowest_plasma_frequency_eV": 3.93, "highest_plasma_frequency_eV": 5.13, "resistivity_times_mean_free_path_along_best_axis_1e-16_ohm_m2": 10.1, "resistivity_times_mean_free_path_along_worst_axis_1e-16_ohm_m2": 16.3}, "structure": {"origin_choice": 2, "cell": {"a": 4.317, "c": 9.968}, "sites": [["La", "2c", 0.25, 0.25, 0.2509], ["Cu", "2a", 0.75, 0.25, 0], ["Cu", "2c", 0.25, 0.25, 0.6286], ["Ga", "2b", 0.75, 0.25, 0.5], ["Al", "2c", 0.25, 0.25, 0.8784]], "relaxed_in": "r²SCAN", "starting_structure": "a calculated one from the Open Quantum Materials Database"}, "ground_state": {"method": "r²SCAN", "program": "dft", "energy_above_hull_meV_per_atom": 71, "magnetic_order": "none"}, "notes_on_the_results": {"notes": ["The plasma frequency is 5.13 eV in the ab plane and 3.93 along c, with a root mean square of 4.76. On their own k-mesh, these sums have 0.68 states per eV and atom at the Fermi level.", "The resistivity times λ is 10.1 × 10⁻¹⁶ Ω m² in the ab plane and 16.3 along c, with a harmonic mean of 11.5."]}, "run_times": {"this_property": ["r²SCAN single point with band energies (10 atoms, 256 k-points, bands at 50 k-points): 13 s on 4 vCPUs (AMD EPYC).", "r²SCAN single point with band energies, 9 runs (10 atoms, 256 k-points): from 8 s (bands at 288 k-points) to 21 s (bands at 885 k-points) on 16 vCPUs (AMD EPYC), summing to 2.0 min.", "BoltzTraP2, band interpolation and Boltzmann transport, 5 runs (10 atoms, 8 bands): from 6 s (50 irreducible k-points) to 26 s (1,771 irreducible k-points) on 4 vCPUs (AMD EPYC), summing to 53 s.", "Together these used 36 vCPU-minutes."]}}